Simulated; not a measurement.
{"formula": "SiOF2", "space_group": "Pnna", "property": "orbital make-up of the electronic states", "method": {"name": "r²SCAN+rVV10, with Löwdin's projections of the states", "program": "our DFT code", "known_error": "In our tests on 61 crystals, our DFT code and VASP agreed within 0.05 eV on a centre and 1 point on a share nine times in ten, but another choice of orbitals often changes a share by 10 to 60% of itself, and typically moves a centre by 0.1 eV, or by 0.3 for an early metal's d and 0.7 for a metal's p."}, "notes": ["Our DFT code projects the states on free atoms' orbitals, made orthogonal by Löwdin's method, and our own script averages over energy, so counts and shares are approximate.", "A shell's centre is the mean energy of the middle 80% of its filled states, over all its element's atoms, and its marks are the means around their 10% and 90% points. Its count includes its share of the bonds, so a formally empty shell has one too.", "What a shell has below the lowest energy that is counted, as in the 2s bands of N, O and F, is left out, so its count can be short.", "Energies are from the valence-band top, and states are counted down to −12 eV. A shell may have gaps between its marks, so its centre is a mean and needn't be a level. Weight in a distant band can pull a mark far out, and the centre too.", "The shares of the highest filled and the lowest empty state are means over any states that are degenerate with them. Those within 0.3 eV can differ, since a flatter band nearby can outweigh that state.", "The remaining notes are on the crystal's structure and ground state.", "The gap of a halide in r²SCAN+rVV10 is typically 25 to 35% too narrow, by our tests."], "caution": "Some of these results are doubtful; see the notes after them.", "structure": {"cell": {"a": 4.6, "b": 4.613, "c": 12.118}, "sites": [["Si", "4c", 0.25, 0, 0.1745], ["O", "4d", 0.1063, 0.25, 0.25], ["F", "8e", 0.0107, 0.6431, 0.3994]], "relaxed_in": "r²SCAN+rVV10", "starting_structure": "a calculated one from the Alexandria database"}, "values": {"filled_shells": {"Si 3p": {"electrons_per_atom": 0.8, "centre_eV": -3.99, "lower_mark_eV": -5.8, "upper_mark_eV": -1.9}, "O 2p": {"electrons_per_atom": 5.2, "centre_eV": -2.25, "lower_mark_eV": -6.3, "upper_mark_eV": -0.2}, "F 2p": {"electrons_per_atom": 5.6, "centre_eV": -2.86, "lower_mark_eV": -4.7, "upper_mark_eV": -1.4}}, "shares_within_0.3_eV_of_the_valence_band_top_percent": {"O 2p": 88, "F 2p": 10, "Si 3p": 1, "the rest": 1}, "shares_within_0.3_eV_of_the_conduction_band_bottom_percent": {"F 2p": 5, "Si 3p": 5, "O 2p": 2, "the rest": 87}, "shares_of_the_highest_filled_state_percent": {"O 2p": 87, "F 2p": 11, "Si 3p": 1, "the rest": 1}, "shares_of_the_lowest_empty_state_percent": {"F 2p": 5, "O 2p": 2, "the rest": 93}}, "ground_state": {"method": "r²SCAN+rVV10", "program": "our DFT code", "energy_above_hull_meV_per_atom": 63, "magnetic_order": "none"}, "notes_on_the_results": {"notes": ["The rest of the states lies in shells that aren't named, such as most elements' outer s, or in no orbital, as between the atoms. At the conduction-band bottom it is so large that the named shells are a poor description.", "The remaining notes are on the crystal's structure and ground state.", "The crystal lies 63 meV per atom above another structure of this formula, one from our own calculations in space group P2_12_12_1."]}, "run_times": {"this_property": ["Our DFT code, r²SCAN+rVV10 single point with density of states (16 atoms, 108 k-points, 720-point k-mesh for the density of states): 14 s on 16 vCPUs (AMD EPYC)."]}}